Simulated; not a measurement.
{"formula": "Ni5CuGa2", "space_group": "Pbam", "property": "orbital make-up of the electronic states", "method": {"name": "r²SCAN, with Löwdin's projections of the states", "program": "our DFT code", "known_error": "In our tests on 61 crystals, our DFT code and VASP agreed within 0.05 eV on a centre and 1 point on a share nine times in ten, but another choice of orbitals often changes a share by 10 to 60% of itself, and typically moves a centre by 0.1 eV, or by 0.3 for an early metal's d and 0.7 for a metal's p."}, "notes": ["Our DFT code projects the states on free atoms' orbitals, made orthogonal by Löwdin's method, and our own script averages over energy, so counts and shares are approximate.", "A shell's centre is the mean energy of the middle 80% of its filled states, over all its element's atoms, and its marks are the means around their 10% and 90% points. Its count includes its share of the bonds, so a formally empty shell has one too.", "Energies are from the Fermi level, and states are counted down to −12 eV, or −17 for Ga 4s and Ga 4p. A shell may have gaps between its marks, so its centre is a mean and needn't be a level. Weight in a distant band can pull a mark far out, and the centre too.", "Densities of states are of both spins, and are converged to about 5%, except beside narrow peaks and in dips. Those at the Fermi level are averaged over about 0.1 eV, so beside a steep edge they take in its tail.", "The rest of the states lies in shells that aren't named, such as most elements' outer s, or in no orbital, as between the atoms. Most metals' empty p shells aren't projected on, so their neighbours' counts and shares take in part of that weight."], "caution": "The crystal's structure or ground state is in some doubt; see the notes after the results.", "values": {"filled_shells": {"Ni 3d": {"electrons_per_atom": 8.9, "centre_eV": -1.77, "lower_mark_eV": -3.6, "upper_mark_eV": -0.5}, "Cu 3d": {"electrons_per_atom": 9.7, "centre_eV": -3.19, "lower_mark_eV": -4.4, "upper_mark_eV": -1.5}, "Ga 4s": {"electrons_per_atom": 1.3, "centre_eV": -7.35, "lower_mark_eV": -9.8, "upper_mark_eV": -2.1}, "Ga 4p": {"electrons_per_atom": 2.5, "centre_eV": -4.3, "lower_mark_eV": -7.5, "upper_mark_eV": -1.8}}, "states_at_the_fermi_level_per_eV_per_atom": 0.65, "mean_states_per_eV_per_atom_in_ranges_from_the_fermi_level": {"−1.5 to 0 eV": 1.91, "−0.3 to 0 eV": 0.86, "0 to 0.3 eV": 0.47, "0 to 1.5 eV": 0.38}, "shares_at_the_fermi_level_percent": {"Ni 3d": 80, "Ga 4p": 5, "Ga 4s": 4, "Cu 3d": 3, "the rest": 7}, "states_at_the_fermi_level_per_eV_per_atom_of_its_element": {"Ni 3d": 0.83, "Cu 3d": 0.18, "Ga 4s": 0.12, "Ga 4p": 0.14}}, "structure": {"cell": {"a": 4.99, "b": 9.978, "c": 3.598}, "sites": [["Ni", "2a", 0, 0, 0], ["Ni", "4g", 0.0155, 0.2501, 0], ["Ni", "4h", 0.2392, 0.6236, 0.5], ["Cu", "2c", 0, 0.5, 0], ["Ga", "4h", 0.2345, 0.8714, 0.5]], "relaxed_in": "r²SCAN", "starting_structure": "a calculated one from the Alexandria database"}, "ground_state": {"method": "r²SCAN", "program": "our DFT code", "energy_above_hull_meV_per_atom": 13, "magnetic_order": "ferromagnetic"}, "notes_on_the_results": {"notes": ["Within 1.5 eV of the Fermi level the density of states, per eV and atom and averaged over about 0.1 eV, is highest (2.83) at −1.10 eV. It stays above half of that from −2.68 to −0.38 eV, which reaches beyond those 1.5 eV. Within 1.5 eV of the Fermi level it is lowest (0.19) at +0.45 eV.", "The remaining notes are on the crystal's structure and ground state.", "DFT often gives a metal weak moments that the real one lacks, so this one's may not be real."]}, "run_times": {"this_property": ["Our DFT code, r²SCAN single point with density of states (16 atoms, 280 k-points, 1,638-point k-mesh for the density of states, spin-polarised): 3.2 min on 16 vCPUs (AMD EPYC)."]}}